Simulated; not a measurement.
{"formula": "Pd2Pt3Al2", "space_group": "C2/m", "property": "electric field gradients and quadrupole couplings", "method": {"name": "r²SCAN", "program": "our DFT code", "known_error": "These runs use's own PAW data, which differ from the ground state's."}, "notes": ["The gradients are for atoms at rest. Vzz is the tensor's principal value of largest size. A coupling is the size of eQVzz/h, for the isotope's tabulated quadrupole moment Q (Stone, IAEA, INDC(NDS)-0833, 2021). A site's number counts its element's sites in the structure's order.", "Spin–orbit coupling is left out, which can move the gradients at and beside Pt. In our tests it moved some heavy elements' by next to nothing, and Bi's in Bi₂Se₃ by over half."], "caution": "Some of these results are doubtful; see the notes after them.", "values": {"sites": {"Pd": {"Vzz_1e21_V_per_m2": 5.22, "asymmetry": 0.16, "isotope": "105Pd", "quadrupole_coupling_size_MHz": 83.3, "highest_NQR_line_MHz": 24.9}, "Pt1": {"Vzz_1e21_V_per_m2": -16.0, "asymmetry": 0.97, "Vzz_axis": "along c"}, "Pt2": {"Vzz_1e21_V_per_m2": -6.27, "asymmetry": 0.51, "Vzz_axis": "towards a neighbouring Al"}, "Al": {"Vzz_1e21_V_per_m2": 1.68, "asymmetry": 0.03, "isotope": "27Al", "quadrupole_coupling_size_MHz": 5.95, "highest_NQR_line_MHz": 1.79}}}, "structure": {"cell": {"a": 8.507, "b": 3.913, "c": 6.472, "beta": 104.77}, "sites": [["Pd", "4i", 0.3911, 0, 0.241], ["Pt", "2a", 0, 0, 0], ["Pt", "4i", 0.1319, 0, 0.4318], ["Al", "4i", 0.3118, 0, 0.8185]], "relaxed_in": "r²SCAN", "starting_structure": "a calculated one from the Alexandria database"}, "ground_state": {"method": "r²SCAN", "program": "our DFT code", "energy_above_hull_meV_per_atom": 97, "magnetic_order": "none"}, "notes_on_the_results": {"notes": ["By Löwdin's projections in our DFT code, Pt1's d orbitals hold 9.11 electrons, and dxy + dx²−y² − (dxz + dyz)/2 − dz² is 0.00, with z along the axis of Vzz; Pt2's d orbitals hold 9.05 electrons, and dxy + dx²−y² − (dxz + dyz)/2 − dz² is −0.02, with z along the axis of Vzz. These counts move charge from anions to cations, so they compare only between sites with like neighbours, and to about 0.03 electron. A positive imbalance makes Vzz more positive, but uneven p orbitals, which aren't counted, often outweigh it.", "The gradient at Pd, Pt1 and Pt2 is what is left of large parts that cancel. In our repeats of gradients over 0.3 × 10²¹ V/m² that passed our other checks, our DFT code's and VASP's sizes differed by over a quarter at 3 of 36 sites of Pd.", "At Pd and Al, a coarser mesh of k-points may change the gradient by up to a quarter, or by 0.04 × 10²¹ V/m² where it is small.", "We haven't compared a gradient at Pt1 and Pt2 with measurement, so the known error doesn't cover it.", "Where the asymmetry is near 1, Vzz's sign and axis say little."]}, "run_times": {"this_property": ["Our DFT code, r²SCAN single point with electric field gradients (7 atoms, 4,032 k-points): 57 s on 16 vCPUs (Intel Xeon).", "Our DFT code, r²SCAN single point with electric field gradients on a coarser k-mesh as a check (7 atoms, 1,728 k-points): 51 s on 4 vCPUs (Intel Xeon).", "Our DFT code, r²SCAN single point (7 atoms, 972 k-points): 8 s on 16 vCPUs (AMD EPYC).", "Together these used 21 vCPU-minutes."]}}